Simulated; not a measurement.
{"formula": "Cu3GaAl2Se6", "space_group": "C2", "property": "point defect", "of": {"defect": "Se vacancy", "site": ["Se", "4c", 0.0845, 0.1244, 0.1669]}, "method": {"name": "DD-RSH-CAM supercell at one k-point, with the atoms held where r²SCAN left them after a search in PBEsol, and corrected for its size", "program": "VASP 6.6.1, with our DFT code for the band gap and the permittivities, and pydefect 0.10.1 for the correction", "known_error": "Seven anion vacancies' levels were 0.2 eV from measured ones on average."}, "notes": ["Only the nearest neighbours are listed, so longer bonds may be left out.", "The remaining notes are on the crystal's structure and ground state.", "r²SCAN puts Cu's and Ag's filled d levels too high, so such a compound's gap is typically 0.6 to 1.1 eV too narrow, and can close."], "caution": "Some of these results are doubtful; see the notes after them.", "values": {"host_band_gap_eV": 2.6, "stable_charges": [2, 0, -1, -2], "transition_levels": [{"charges": "+2/0", "above_valence_band_eV": 0.81, "below_conduction_band_eV": 1.79}, {"charges": "0/-1", "above_valence_band_eV": 1.7, "below_conduction_band_eV": 0.9}, {"charges": "-1/-2", "above_valence_band_eV": 2.2, "below_conduction_band_eV": 0.4}]}, "structure": {"cell": {"a": 7.919, "b": 11.061, "c": 12.521, "beta": 108.43}, "sites": [["Cu", "2a", 0, 0, 0], ["Cu", "2b", 0, 0.2517, 0.5], ["Cu", "4c", 0.1665, 0.5008, 0.3336], ["Cu", "4c", 0.1666, 0.75, 0.8328], ["Ga", "4c", 0.1668, 0.2505, 0.8337], ["Al", "2a", 0, 0.5005, 0], ["Al", "2b", 0, 0.7507, 0.5], ["Al", "4c", 0.1669, 1.0006, 0.3334], ["Se", "4c", 0.0822, 0.6245, 0.1665], ["Se", "4c", 0.0814, 0.8758, 0.6656], ["Se", "4c", 0.0834, 0.3765, 0.6662], ["Se", "4c", 0.0845, 0.1244, 0.1669], ["Se", "4c", 0.25, 0.3762, 0.0013], ["Se", "4c", 0.2495, 0.626, 0.5011]], "relaxed_in": "r²SCAN", "starting_structure": "a guess, made by putting other elements into another crystal's structure, and relaxing or resizing it with learned potentials"}, "ground_state": {"method": "r²SCAN", "program": "our DFT code", "energy_above_hull_meV_per_atom": 1, "magnetic_order": "none"}, "notes_on_the_results": {"notes": ["Charges from +2 to −2 were calculated, in a supercell of 72 atoms whose images lie 11.1 Å apart. There, at one mean-value k-point, away from Γ, VASP relaxed 15 defect structures with PBEsol, and then, with r²SCAN, the best at each charge that the defect held. A relaxation stops, often at its first step in the second functional, once it is predicted to gain under 4 meV more in the first or 8 meV in the second, and that gain is counted. One that runs out of steps may have up to 50 meV left. The size correction (after Kumagai and Oba) uses a static permittivity of 9.6 to 10.1 by axis. Of three sites it is on the one that is lowest at a charge of +2, by 0.01 and 0.04 eV in PBEsol. Its other charges were started only there, and on another site its levels may differ. Of the six sites that Se has, only three were calculated.", "VASP then ran DD-RSH-CAM on five of the defect's structures and on the perfect cell, with the atoms held. Those are the states that were stable in r²SCAN or might become so, and the hybrid hasn't tested any other charge. The valence-band top is the perfect cell's highest level, moved by r²SCAN's step from its k-point to the true top, and the gap of 2.6 eV is DD-RSH-CAM's by our DFT code. DD-RSH-CAM's share of exact exchange falls from 100% at short range to 13% at long range, which is the inverse of the crystal's electronic permittivity, and is half way between at 0.4 Å. In our tests DD-RSH-CAM gives Cu₂O its measured gap, but makes those of CuCl, CuBr and CuI 0.5 to 0.8 eV too wide.", "As the Fermi level rises through the gap, the defect's charge goes from +2 to 0, then −1, then −2. (+2/0) lies 0.81 eV above the valence-band top and 1.79 eV below the conduction-band bottom. It takes more than one electron at once (negative U), and there the charge +1 lies 0.84 eV higher. (0/−1) lies 1.70 eV above the valence-band top and 0.90 eV below the conduction-band bottom. (−1/−2) lies 2.20 eV above the valence-band top and 0.40 eV below the conduction-band bottom.", "Counting from the valence-band top, the study from r²SCAN's energies, in HSE06's gap of 1.9 eV, has (+2/0) at 0.35 eV; (0/−1) at 1.37 eV; (−1/−2) at 1.78 eV. That puts (+2/0) 1.56 eV, (0/−1) 0.54 eV and (−1/−2) 0.14 eV below HSE06's conduction-band bottom.", "At a charge of +2, one Al atom nearby moves 1.2 Å away from the site, and then has 3 Se at 2.34 to 2.38 Å and 2 Cu at 2.70 to 2.78 Å. At a charge of 0, one Cu atom nearby moves 1.0 Å towards the site, and then has 1 Cu at 2.47 Å, 3 Se at 2.64 to 2.83 Å, 1 Ga at 2.73 Å and 1 Al at 2.78 Å, while one other Cu atom moves 0.9 Å towards the site. At a charge of −1, with one unpaired electron and 47% of the atoms' spin on one Ga, one Al and one Se, one Cu atom nearby moves 1.1 Å towards the site, and then has 1 Cu at 2.43 Å, 1 Al at 2.63 Å, 2 Se at 2.63 to 2.71 Å and 1 Ga at 2.70 Å, while one other Cu atom moves 1.0 Å towards the site. At a charge of −2, one Cu atom nearby moves 1.2 Å towards the site, and then has 1 Cu at 2.38 Å, 1 Al at 2.51 Å, 1 Ga at 2.60 Å and 2 Se at 2.60 to 2.83 Å, while one other Cu atom moves 1.2 Å towards the site.", "At a charge of 0, DD-RSH-CAM leaves a force of 0.8 eV/Å, net of any in the perfect cell, on an atom, so that state might gain up to some tenths of an eV by relaxing."]}, "run_times": {"this_property": ["Our DFT code, r²SCAN DFPT permittivity and Born charges with their ground state (24 atoms, 45 k-points, 192-point k-mesh for the density and further k-points of its own for the field's response): 13 min on 16 vCPUs (AMD EPYC).", "Our DFT code, RPA@r²SCAN dielectric matrix at one q-point with its ground state (24 atoms, 2 k-points, 2,170 empty bands, 100 eV screening cutoff): 2.1 min on 16 vCPUs (AMD EPYC).", "Our DFT code, DD-RSH-CAM single point (24 atoms, 45 k-points): 11 min on 32 vCPUs (AMD EPYC).", "Our DFT code, DD-RSH-CAM's screened stand-in single point with band energies (24 atoms, 45 k-points, bands at 1 k-point): 15 min on 32 vCPUs (AMD EPYC).", "Our DFT code, r²SCAN single point (24 atoms, 24 k-points): 23 s on 4 vCPUs (AMD EPYC).", "Our DFT code, HSE06 single point with band energies (24 atoms, 45 k-points, bands at 1 k-point): 8.0 min on 32 vCPUs (AMD EPYC).", "Our DFT code, r²SCAN single point with band energies (24 atoms, 45 k-points, bands at 4 k-points): 18 s on 16 vCPUs (AMD EPYC).", "Our DFT code, r²SCAN DFPT Γ-point phonons, permittivity and Born charges with their ground state (24 atoms, 45 k-points, 192-point k-mesh for the density and further k-points of its own for the field's response): 12 min on 16 vCPUs (AMD EPYC).", "pydefect, finite-size charge corrections, 20 runs: 2 to 5 s each on 4 vCPUs, summing to 52 s.", "Its runs, timed or not, include those on the perfect crystal, and the semilocal search for the defect's structures."]}}